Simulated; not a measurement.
{"material": "amorphous Sb₁₀Te₈₃Se₇", "family": "selector and phase-change alloys", "design": {"base": "Te", "second": "Se", "second_percent": 7, "third": "Sb", "third_percent": 10, "fourth": null, "fourth_percent": 0}, "nominal_atomic_percent": {"Sb": 10.0, "Se": 7.0, "Te": 83.0}, "method": "One cell of this glass, which learned potentials quenched from the melt and DFT then relaxed. One cell's values scatter about the glass's. The melts were cooled under a load, which was chosen to bring six trial glasses near their measured densities. So fast a quench leaves more disorder than a real glass has, and the composition may really crystallise or unmix. VASP then calculated the cells in r²SCAN+rVV10 at one k-point, without spin. A cell counts as relaxed if no force is over 0.15 eV/Å. A learned potential proposes how the ions follow a strain or a field, and directions in which it slides are pinned. That can leave one cell's modulus a fifth too high. The moduli are Voigt's averages, an upper bound. Neighbours are counted within 0.4 Å of the sum of their covalent radii but not across four-membered rings, and their means are over the atoms. The mean bond length averages each kind of bond's median. The formation energy is from the elements' crystals and molecules, whose runs had their own cutoff and k-meshes, with no correction. The electrons' responses are plain r²SCAN's. The spectrum is of independent electrons on a finer mesh, with the empty bands raised by HSE06's shift. Tauc's line is fitted where α is 100,000 to 400,000 per cm. The index is at 1550 nm, from that spectrum alone. The index leaves out the defects' absorption, below the Tauc gap or under 0.25 eV in r²SCAN. A nearly gapless cell's index can be a fifth from the others'.", "check_against_measurements": {"summary": "Against measurements on chalcogenide films and glasses, this method's mean error, and its root-mean-square error in a change, were: density 3% low and 4% (32 cases, and 1 with no value); Young's modulus 14% low and 20% (32 cases); index 7% high and 11% (18 cases); dielectric constant κ 4% high and 24% (8 cases, and 2 with no value); Tauc gap 22% low and 29% (27 cases). Over amorphous materials of all sorts, they were 1% high and 2% for 50 bond lengths, and 1% high and 13% for 53 coordination numbers. Between like materials the Tauc gap did no better than predicting no change. There were too few cases to judge dielectric constant κ. No formation energy or thermal conductivity was compared.", "properties": {"density": {"bar": "met", "least_change_taken_as_resolved": "10%"}, "Young's modulus": {"bar": "missed, with an error in a change of 20%, against a bar of 13% and 44% for predicting no change", "least_change_taken_as_resolved": "22%"}, "refractive index": {"bar": "missed, with an error in a change of 11%, against a bar of 3.5% and 22% for predicting no change", "least_change_taken_as_resolved": "13%"}, "mean bond length": {"bar": "missed, with an error in a change of 2.7% among films, against a bar of 2% and 22% for predicting no change", "least_change_taken_as_resolved": "4%"}, "mean coordination number": {"bar": "missed, with an error in a change of 13% (15% among films), against a bar of 10% and 69% for predicting no change", "least_change_taken_as_resolved": "17%"}}, "failed": {"Tauc gap, between like materials": "an error in a change of 29%, against a bar of 9% and 24% for predicting no change"}}, "atoms_in_the_cell": {"Sb": 10, "Se": 7, "Te": 83}, "density_g_per_cm3": 5.712, "youngs_modulus_gpa": 17.516, "mean_coordination": 2.18, "mean_bond_length_angstrom": 2.82, "formation_energy_ev_per_atom": 0.081, "bulk_modulus_gpa": 15.419, "shear_modulus_gpa": 6.682, "failures": [], "structure_from_the_learned_potential": {"cubic_cell_side_angstrom": 15.083, "positions_angstrom": {"Sb": [[1.932, 10.644, 2.056], [14.281, 4.407, 8.352], [9.016, 0.553, 5.271], [11.458, 14.279, 2.411], [12.883, 9.106, 2.171], [8.706, 4.101, 3.94], [8.408, 11.514, 0.455], [10.116, 11.344, 4.647], [14.91, 11.324, 13.99], [2.983, 13.373, 14.544]], "Se": [[2.885, 13.092, 2.095], [0.424, 13.887, 14.125], [6.495, 8.023, 7.666], [2.441, 10.749, 14.161], [14.502, 11.459, 1.608], [7.093, 2.241, 4.884], [11.016, 11.663, 2.16]], "Te": [[2.431, 6.511, 6.939], [13.423, 5.604, 5.907], [11.135, 2.396, 3.532], [9.725, 10.625, 7.854], [0.386, 8.037, 10.963], [10.1, 4.665, 9.304], [12.567, 2.38, 11.745], [12.549, 7.749, 9.723], [0.933, 4.881, 11.57], [6.319, 5.024, 12.127], [1.771, 3.821, 3.293], [12.564, 8.382, 14.24], [0.899, 4.373, 0.429], [10.219, 15.006, 8.919], [4.223, 8.956, 4.76], [6.125, 6.011, 4.164], [3.482, 7.129, 13.675], [3.323, 13.827, 11.232], [5.532, 0.631, 1.86], [12.711, 13.666, 8.961], [7.016, 10.46, 7.089], [13.074, 2.006, 7.464], [11.981, 13.97, 5.539], [1.347, 14.95, 5.092], [14.747, 0.726, 2.303], [11.335, 14.617, 14.554], [2.075, 10.744, 4.984], [7.489, 13.77, 6.873], [3.77, 13.427, 7.96], [5.866, 10.868, 14.27], [14.402, 2.173, 15.003], [4.84, 1.687, 8.159], [12.461, 9.716, 5.263], [6.201, 8.161, 13.525], [11.878, 6.288, 2.788], [14.023, 12.134, 5.304], [6.22, 14.164, 11.213], [5.162, 9.657, 2.218], [5.091, 4.469, 1.822], [12.405, 10.54, 9.942], [3.597, 1.917, 10.605], [6.428, 14.632, 14.54], [3.249, 10.925, 11.078], [0.11, 10.861, 10.612], [0.297, 7.681, 2.152], [10.771, 3.581, 6.769], [9.363, 14.508, 11.493], [3.569, 4.784, 10.452], [1.629, 3.615, 7.206], [6.942, 11.805, 2.901], [6.405, 8.136, 10.34], [7.456, 4.92, 7.952], [9.137, 5.356, 12.399], [7.409, 2.289, 8.988], [3.424, 6.711, 1.348], [0.831, 0.739, 7.739], [6.685, 11.475, 10.563], [11.819, 5.712, 15.007], [13.989, 14.323, 11.332], [9.622, 2.635, 12.801], [14.312, 2.979, 3.927], [10.713, 2.769, 0.623], [0.226, 1.794, 10.963], [3.833, 3.246, 14.253], [9.189, 8.784, 0.764], [3.339, 1.635, 4.623], [3.539, 7.916, 10.464], [8.597, 8.967, 3.937], [3.022, 1.109, 0.773], [3.404, 10.682, 8.245], [11.766, 12.035, 13.719], [4.945, 4.663, 6.257], [5.08, 13.486, 5.501], [9.205, 8.696, 12.942], [12.867, 5.098, 12.108], [9.911, 7.807, 8.549], [8.124, 3.893, 1.151], [0.24, 7.898, 14.321], [8.642, 14.577, 2.693], [0.201, 7.686, 5.734], [10.386, 7.196, 5.129], [6.414, 2.307, 13.268], [9.282, 11.587, 11.962]]}}, "structure_relaxed_by_dft": {"cubic_cell_side_angstrom": 15.317, "positions_angstrom": {"Sb": [[2.024, 10.784, 2.159], [14.816, 4.699, 8.709], [8.935, 0.462, 5.474], [11.577, 14.512, 2.446], [13.188, 9.406, 2.161], [8.651, 4.135, 4.355], [8.472, 11.654, 0.282], [10.445, 11.504, 4.575], [15.18, 11.468, 14.349], [3.043, 13.501, 14.899]], "Se": [[2.814, 13.262, 2.202], [0.511, 14.011, 14.386], [6.952, 8.044, 7.39], [2.408, 10.832, 14.522], [14.76, 11.647, 1.731], [6.983, 2.119, 5.08], [11.218, 11.938, 2.035]], "Te": [[3.05, 6.755, 7.476], [13.925, 6.007, 6.348], [11.161, 2.547, 4.089], [9.663, 10.949, 7.769], [0.25, 8.208, 11.441], [10.226, 4.964, 9.557], [12.607, 2.189, 12.037], [12.731, 8.536, 9.087], [0.238, 4.842, 12.43], [6.086, 5.191, 12.549], [1.877, 3.929, 3.439], [12.793, 8.316, 14.496], [0.406, 4.08, 15.09], [10.713, 14.667, 8.47], [4.392, 9.102, 4.791], [6.185, 6.115, 4.134], [3.51, 7.096, 13.786], [3.201, 13.742, 11.544], [5.477, 0.726, 2.041], [13.43, 13.935, 8.733], [7.121, 10.505, 6.58], [13.22, 2.47, 8.018], [12.514, 14.288, 5.544], [0.996, 0.132, 5.227], [14.737, 0.876, 2.312], [11.354, 14.964, 14.866], [2.371, 11.037, 5.099], [7.324, 13.77, 6.794], [3.601, 13.467, 8.167], [5.896, 10.893, 14.491], [13.875, 1.791, 15.049], [5.356, 1.516, 8.078], [12.802, 9.92, 5.196], [6.316, 8.418, 13.27], [12.426, 6.395, 2.916], [14.388, 12.27, 5.296], [5.982, 14.261, 11.244], [5.187, 9.7, 2.123], [5.074, 4.685, 1.879], [12.552, 10.618, 11.005], [3.999, 1.81, 10.521], [6.545, 15.009, 15.012], [3.263, 10.859, 11.338], [0.07, 10.997, 10.924], [0.217, 7.782, 2.287], [11.227, 4.073, 6.929], [9.705, 15.099, 11.007], [4.376, 4.487, 10.444], [1.823, 3.509, 7.61], [6.988, 11.862, 2.753], [6.271, 8.29, 9.981], [7.738, 4.982, 8.305], [9.138, 5.204, 12.579], [7.749, 2.301, 9.092], [3.315, 6.776, 1.284], [0.863, 0.891, 8.03], [6.829, 11.728, 10.746], [11.968, 5.805, 0.222], [14.019, 14.503, 11.376], [9.818, 2.711, 13.47], [14.586, 3.198, 3.87], [10.844, 2.847, 1.177], [0.045, 1.687, 11.267], [3.845, 3.072, 14.402], [9.499, 9.005, 0.171], [3.157, 1.684, 4.698], [2.987, 7.909, 10.727], [9.011, 9.177, 3.608], [3.004, 1.083, 0.793], [4.691, 10.905, 8.821], [11.904, 12.479, 13.744], [4.839, 4.831, 6.206], [4.771, 13.326, 5.62], [9.125, 9.039, 12.71], [12.791, 5.035, 12.166], [10.046, 8.238, 8.518], [8.314, 4.08, 1.561], [0.293, 8.039, 14.64], [8.765, 14.757, 2.859], [0.862, 7.698, 6.088], [10.377, 7.056, 4.782], [6.546, 2.178, 13.779], [9.487, 12.513, 12.029]]}}, "run_times": ["melt and quench on a learned NEP in LAMMPS, and an anneal on PET-MAD-S 1.6, 6 runs (100 atoms): 753 to 1,094 s each on 4 vCPUs (AMD EPYC).", "r²SCAN+rVV10 relaxation in VASP, 6 runs (100 atoms): 1,257 to 3,171 s each on 16 vCPUs (AMD EPYC, Intel Xeon).", "r²SCAN response to a field in VASP, with no result, 3 runs: 94 to 146 s each on 16 vCPUs (AMD EPYC).", "r²SCAN+rVV10 elastic constants in VASP, 6 runs (100 atoms): 983 to 1,752 s each on 16 vCPUs (AMD EPYC, Intel Xeon).", "HSE06 levels in VASP, 4 runs (100 atoms): 236 to 338 s each on 16 vCPUs (AMD EPYC).", "r²SCAN optical spectrum in VASP, 4 runs (100 atoms): 493 to 939 s each on 16 vCPUs (AMD EPYC, Intel Xeon).", "r²SCAN response to a field in VASP (100 atoms): 13,372 s on 16 vCPUs (AMD EPYC)."]}